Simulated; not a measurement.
{"formula": "Y4OsBr4", "space_group": "C2/c", "property": "phonon spectrum", "method": {"name": "harmonic phonons by finite displacements in r²SCAN+rVV10", "program": "The DFT code for the forces and phonopy 4.13 for the interpolation, with our own scripts for the force constants and sums", "known_error": "In our tests of r²SCAN on insulators without moments, the highest optical frequency at Γ, without any longitudinal shift, was typically 1.3% from the measured one (91 crystals) and the entropy at 298 K 1.2% (62), with nine in ten within about 6 and 4%, but one soft polar mode was 30% too low."}, "notes": ["The force constants are from frozen waves at 6 distinct wavevectors, on a superlattice that is at least 13 Å across.", "The LO–TO splitting is from Born charges and ε∞ found by perturbation theory with r²SCAN.", "The sums over the modes are given whether or not the crystal survives to each temperature, and leave out anharmonicity and thermal expansion.", "An instability between the calculated wavevectors could be missed, as could a weak one to a uniform strain.", "The Debye temperature is that of a Debye spectrum with the same mean frequency, and can lie far from the usual one, which rests on the sound waves.", "The dispersion's lines are in the reciprocal axes of the conventional cell, and run from Γ up to the wave that doubles the primitive cell. A point with * is interpolated, which is least sure for the lowest branches, and can make a real mode imaginary. At ζ = 0 the longitudinal modes have their shift for that direction.", "Wavevectors q are in the reciprocal axes of the conventional cell.", "The values leave out spin–orbit coupling.", "The remaining notes are on the crystal's structure and ground state.", "With spin–orbit coupling a gap in r²SCAN+rVV10 is usually too narrow, so it needn't be nearer the real one than the gap without."], "caution": "The crystal's structure or ground state is in some doubt; see the notes after the results.", "values": {"has_imaginary_modes": false, "highest_frequency_cm-1": 231, "optical_frequencies_at_gamma_cm-1": [52, 57, 65, 68, 70, 77, 79, 80, 83, 90, 93, 97, 100, 101, 110, 112, 114, 115, 119, 121, 122, 123, 125, 128, 130, 131, 131, 132, 140, 141, 142, 145, 146, 147, 149, 154, 155, 157, 162, 163, 164, 167, 179, 183, 190, 192, 192, 193, 198, 201, 221], "frequencies_at_zone_boundary_cm-1": {"q = (1/2, 1/2, 0)": [20, 28, 44, 50, 54, 65, 66, 70, 75, 77, 82, 86, 88, 93, 98, 102, 106, 106, 111, 113, 117, 119, 121, 122, 124, 124, 127, 129, 130, 133, 134, 136, 141, 142, 143, 144, 150, 151, 153, 156, 158, 162, 165, 166, 172, 181, 182, 185, 190, 194, 200, 204, 206, 227], "q = (1, 0, 0)": [36, 41, 53, 53, 55, 56, 70, 70, 72, 81, 83, 83, 86, 99, 100, 102, 102, 108, 108, 111, 118, 118, 120, 123, 124, 124, 125, 128, 130, 132, 135, 135, 140, 142, 142, 144, 150, 150, 151, 154, 155, 164, 164, 173, 174, 181, 182, 186, 190, 192, 200, 203, 205, 231], "q = (0, 0, 1/2)": [47, 47, 50, 50, 70, 70, 80, 80, 86, 86, 86, 86, 91, 91, 93, 93, 96, 96, 102, 102, 109, 109, 122, 122, 125, 125, 131, 131, 134, 134, 136, 136, 140, 140, 142, 142, 144, 144, 152, 152, 164, 164, 165, 165, 186, 186, 189, 189, 196, 196, 200, 200, 204, 204], "q = (1/2, 1/2, 1/2)": [49, 56, 57, 58, 64, 65, 75, 79, 82, 86, 87, 88, 90, 91, 96, 97, 97, 103, 107, 107, 112, 114, 120, 120, 122, 124, 126, 127, 130, 132, 136, 136, 138, 139, 139, 140, 146, 146, 151, 153, 163, 164, 176, 177, 182, 182, 184, 186, 189, 190, 200, 202, 206, 207], "q = (1, 0, 1/2)": [54, 54, 62, 62, 64, 64, 76, 76, 85, 85, 90, 90, 92, 92, 98, 98, 102, 102, 110, 110, 112, 112, 117, 117, 119, 119, 125, 125, 129, 129, 135, 135, 137, 137, 140, 140, 146, 146, 152, 152, 171, 171, 174, 174, 179, 179, 184, 184, 188, 188, 202, 202, 206, 206]}, "dispersion_cm-1": {"(ζ, 0, 0)": {"ζ = 0": [0, 0, 0, 52, 57, 65, 68, 70, 77, 79, 80, 84, 90, 93, 97, 100, 101, 110, 112, 114, 115, 119, 121, 122, 123, 125, 128, 131, 131, 131, 132, 140, 142, 144, 145, 147, 149, 150, 155, 155, 157, 162, 163, 167, 171, 179, 190, 192, 192, 192, 198, 201, 211, 221], "ζ = 1/2*": [25, 32, 39, 49, 59, 66, 66, 67, 72, 78, 82, 86, 89, 94, 95, 98, 106, 110, 113, 117, 118, 119, 121, 121, 121, 125, 126, 128, 130, 130, 135, 139, 140, 143, 144, 146, 147, 152, 152, 153, 158, 163, 163, 170, 173, 183, 184, 185, 191, 196, 198, 203, 207, 227], "ζ = 1": [36, 41, 53, 53, 55, 56, 70, 70, 72, 81, 83, 83, 86, 99, 100, 102, 102, 108, 108, 111, 118, 118, 120, 123, 124, 124, 125, 128, 130, 132, 135, 135, 140, 142, 142, 144, 150, 150, 151, 154, 155, 164, 164, 173, 174, 181, 182, 186, 190, 192, 200, 203, 205, 231]}, "(0, ζ, 0)": {"ζ = 0": [0, 0, 0, 52, 57, 65, 68, 69, 77, 79, 80, 83, 90, 93, 97, 100, 101, 110, 112, 114, 115, 119, 121, 122, 123, 125, 128, 131, 131, 131, 132, 141, 142, 145, 145, 146, 147, 149, 154, 155, 158, 162, 163, 164, 172, 183, 190, 190, 192, 193, 198, 201, 212, 221], "ζ = 1/2*": [24, 30, 39, 46, 55, 67, 67, 71, 74, 77, 81, 82, 89, 92, 95, 101, 107, 110, 114, 114, 116, 118, 120, 121, 123, 126, 127, 129, 129, 131, 134, 135, 142, 143, 144, 145, 148, 152, 153, 154, 156, 163, 164, 170, 173, 184, 184, 184, 191, 193, 199, 203, 207, 227], "ζ = 1": [36, 41, 53, 53, 55, 56, 70, 70, 72, 81, 83, 83, 86, 99, 100, 102, 102, 108, 108, 111, 118, 118, 120, 123, 124, 124, 125, 128, 130, 132, 135, 135, 140, 142, 142, 144, 150, 150, 151, 154, 155, 164, 164, 173, 174, 181, 182, 186, 190, 192, 200, 203, 205, 231]}, "(0, 0, ζ)": {"ζ = 0": [0, 0, 0, 52, 57, 65, 68, 70, 77, 80, 80, 84, 90, 93, 97, 100, 101, 111, 112, 114, 115, 119, 121, 122, 123, 125, 128, 131, 131, 131, 132, 140, 141, 145, 146, 147, 149, 152, 155, 157, 162, 163, 163, 167, 179, 183, 189, 190, 192, 192, 196, 198, 201, 221], "ζ = 1/4*": [23, 24, 50, 55, 63, 65, 73, 75, 78, 80, 84, 89, 91, 91, 92, 98, 100, 102, 106, 110, 111, 115, 120, 122, 124, 126, 127, 130, 133, 135, 138, 139, 141, 143, 143, 145, 149, 150, 152, 155, 159, 161, 164, 168, 181, 183, 189, 192, 193, 195, 197, 198, 203, 214], "ζ = 1/2": [47, 47, 50, 50, 70, 70, 80, 80, 86, 86, 86, 86, 91, 91, 93, 93, 96, 96, 102, 102, 109, 109, 122, 122, 125, 125, 131, 131, 134, 134, 136, 136, 140, 140, 142, 142, 144, 144, 152, 152, 164, 164, 165, 165, 186, 186, 189, 189, 196, 196, 200, 200, 204, 204]}}, "density_of_states": {"bin_width_cm-1": 20, "percent_of_modes": [0, 2, 5, 10, 13, 13, 18, 14, 8, 11, 5, 1]}, "mean_frequency_cm-1": 127, "mean_frequency_by_element_cm-1": {"Y": 149, "Os": 130, "Br": 104}, "debye_temperature_of_the_mean_frequency_K": 244, "widest_gap_cm-1": 0, "zero_point_energy_meV_per_atom": 23.6, "vibrational_free_energy_meV_per_atom": {"50 K": 23, "100 K": 17, "200 K": -7, "298 K": -42, "600 K": -196, "1000 K": -459}, "vibrational_entropy_J_per_K_mol_atoms": {"50 K": 5.2, "100 K": 15.3, "200 K": 30.1, "298 K": 39.6, "600 K": 56.7, "1000 K": 69.4}, "isochoric_heat_capacity_J_per_K_mol_atoms": {"50 K": 10.1, "100 K": 18.8, "200 K": 23.1, "298 K": 24.1, "600 K": 24.7, "1000 K": 24.9}, "isochoric_specific_heat_at_298_K_J_per_g_K": 0.25, "mean_on_site_force_constant_N_per_m": {"Y": 127, "Os": 211, "Br": 57}, "rms_displacement_along_one_axis_at_298_K_Å": {"Y": 0.09, "Os": 0.075, "Br": 0.117}, "rms_displacement_along_one_axis_at_0_K_Å": {"Y": 0.039, "Os": 0.029, "Br": 0.048}, "rms_displacement_by_axis_at_298_K_Å": {"Y": {"a": 0.092, "b": 0.091, "c": 0.086}, "Os": {"a": 0.079, "b": 0.078, "c": 0.069}, "Br": {"a": 0.117, "b": 0.114, "c": 0.119}}}, "structure": {"cell": {"a": 12.519, "b": 12.398, "c": 6.568, "beta": 90.88}, "sites": [["Y", "8f", 0.0764, 0.1763, 0.4899], ["Y", "8f", 0.1751, 0.0763, 0.0101], ["Os", "4e", 0, 0.9945, 0.25], ["Br", "8f", 0.1184, 0.3045, 0.0947], ["Br", "8f", 0.1933, 0.388, 0.5964]], "relaxed_in": "r²SCAN+rVV10", "starting_structure": "a calculated one from the Materials Project"}, "ground_state": {"method": "r²SCAN+rVV10", "program": "dft", "energy_above_hull_meV_per_atom": 0, "magnetic_order": "none"}, "notes_on_the_results": {"notes": ["The optical frequencies at Γ are without the shift of the longitudinal modes, which takes none above the highest.", "The zone's boundary is listed only where a wave doubles the cell. The softest mode there has 44% of its kinetic energy on Y, 31% on Br and 25% on Os.", "The spectrum has no gap wider than 6 cm⁻¹.", "The remaining notes are on the crystal's structure and ground state.", "At its size, the gap in r²SCAN+rVV10 is typically 20 to 40% too narrow, by our tests, and can be under half the real one."]}, "run_times": {"this_property": ["r²SCAN+rVV10 single point, 125 runs: from 28 s (18 atoms, 128 k-points) to 3.8 min (36 atoms, 64 k-points) on 16 vCPUs, summing to 4.2 h.", "r²SCAN DFPT permittivity and Born charges with their ground state (18 atoms, 48 k-points, further k-points of its own for the field's response): 2.6 min on 16 vCPUs (Intel Xeon).", "phonopy, phonon spectrum and thermal properties from given force constants (18 atoms): 5 s on 4 vCPUs (AMD EPYC).", "phonopy, phonon density of states from given force constants (18 atoms): 3 s on 4 vCPUs (AMD EPYC).", "phonopy, phonon dispersion from given force constants (18 atoms): 3 s on 4 vCPUs (AMD EPYC).", "Together these used 67 vCPU-hours."]}}